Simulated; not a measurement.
{"formula": "Y3CSe2", "space_group": "Immm", "property": "Bader charges", "method": {"name": "r²SCAN, with Bader's analysis of the density", "program": "our DFT code", "known_error": "In our tests on over 100 crystals, our DFT code's and VASP's mean charges of an element differed by 0.01 e in the median, and by about 0.3 e at most, in perchlorates, where our DFT code's match a calculation with all the electrons."}, "notes": ["A Bader charge is not an oxidation state: in a salt it's usually smaller, and in an alloy it also counts how the atoms share the space.", "Our own script averages the atoms' charges, and gives any maximum of the density on a bond between two like atoms of a non-metal or metalloid to those atoms.", "Electrons between the atoms, as in an electride, count as an atom's unless the density has a maximum there."], "values": {"mean_charges_e": {"Y": 1.78, "C": -2.35, "Se": -1.5}, "mean_basin_volumes_Å3": {"Y": 15.2, "C": 23.1, "Se": 30.1}}, "structure": {"cell": {"a": 3.799, "b": 5.564, "c": 12.211}, "sites": [["Y", "2a", 0, 0, 0], ["Y", "4i", 0, 0, 0.3656], ["C", "2d", 0.5, 0, 0.5], ["Se", "4j", 0.5, 0, 0.175]], "relaxed_in": "r²SCAN", "starting_structure": "a calculated one from the Alexandria database"}, "ground_state": {"method": "r²SCAN", "program": "our DFT code", "energy_above_hull_meV_per_atom": 47, "magnetic_order": "none"}, "notes_on_the_results": {"notes": ["The remaining notes are on the crystal's structure and ground state.", "The crystal lies 47 meV per atom above another structure of this formula, one built by analogy with a form of Nd₃CSe₂, in space group Fddd."]}, "run_times": {"this_property": ["Our DFT code, r²SCAN single point with Bader charges (6 atoms, 800 k-points): 14 s on 4 vCPUs (AMD EPYC)."]}}